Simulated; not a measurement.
{"formula": "Cs5P5Se12", "space_group": "P-4", "property": "the band gap in LAK, TASK, mTASK or HLE17, semilocal stand-ins for a hybrid", "method": {"name": "a meta-GGA made for gaps, starting from the crystal as relaxed in r²SCAN+rVV10", "program": "VASP 6.6.1", "settings": {"functional": "HLE17"}, "run_in": "HLE17", "in_general": "Each meta-GGA is self-consistent on the ground state's structure and magnetic order, without spin–orbit coupling. Against measured gaps, our mean signed errors for s–p semiconductors and for insulators over 4.5 eV were: TASK +0.1 and −0.5 eV, mTASK +0.4 and +0.5, LAK −0.2 and −2.4, HLE17 −0.3 and −1.7, and r²SCAN −0.6 and −2.5. All were low for oxides with empty d shells, and TASK averaged −0.7 in oxides and fluorides. VASP gives the levels, and our own scripts find the band edges. Any check in GPAW calls Libxc through a wrapper of our own for LAK and HLE17, and makes some of its PAW files afresh.", "caveats": ["HLE17's authors scaled its exchange and correlation empirically, partly to match semiconductors' measured band gaps, and this crystal may have been among those used."]}, "structure": {"cell": {"a": 13.877, "c": 7.524}, "sites": [["Cs", "2e", 0, 0, 0.2478], ["Cs", "4h", 0.0334, 0.3239, 0.2541], ["Cs", "4h", 0.3141, 0.3455, 0.7299], ["P", "2g", 0, 0.5, 0.7555], ["P", "4h", 0.1132, 0.7444, 0.7469], ["P", "4h", 0.2016, 0.6066, 0.7328], ["Se", "4h", 0.0352, 0.314, 0.7487], ["Se", "4h", 0.1301, 0.5209, 0.9577], ["Se", "4h", 0.1487, 0.8231, 0.5071], ["Se", "4h", 0.151, 0.816, 0.9925], ["Se", "4h", 0.1629, 0.5335, 0.4888], ["Se", "4h", 0.3508, 0.6292, 0.782]], "relaxed_in": "r²SCAN+rVV10", "starting_structure": "a measured one from the Crystallography Open Database"}, "values": {"band_gap_in_HLE17_in_eV": 1.75, "excess_of_the_least_direct_gap_over_the_band_gap_in_HLE17_in_eV": 0.1}, "notes_on_the_results": {"notes": ["Band gap in HLE17, by VASP, on the structure that r²SCAN+rVV10 gave: 1.75 eV, indirect, from Γ to M. The least direct gap is 1.85 eV, at Γ.", "Band gap in r²SCAN+rVV10 itself, by our DFT code in the ground state: 1.72 eV, indirect, from Γ to M."]}, "run_times": {"this_calculation": ["VASP, HLE17 ground state and band-edge search (44 atoms, 8 k-points): 51 min on 16 vCPUs (Intel Xeon)."]}}